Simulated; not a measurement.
{"formula": "La2NTeF", "space_group": "I-4m2", "property": "band gap", "method": {"name": "HSE06, without phonons or spin–orbit coupling, but for the values that name the coupling", "program": "dft", "known_error": "In our tests on 150 semiconductors to which it gave 1 to 4 eV, HSE06 missed the measured gap by 0.3 eV on average, and was up to about 1 eV too narrow in ionic ones."}, "notes": ["HSE06's band edges were sought on its k-mesh, at points where the ground state's bands lie at or near their edges, and where its own levels pointed to a narrower gap. So a place that symmetry doesn't fix is usually taken from those bands, and is only rough.", "The change that spin–orbit coupling makes to the gap is from HSE06 made self-consistent with it.", "In our tests on 16 gaps under 4 eV, HSE06 with the coupling was 0.2 eV narrower than measured on average, and it can be 1 eV narrower in an ionic crystal.", "Coordinates of k are in the reciprocal axes of the conventional cell."], "values": {"band_gap_eV": 2.63, "gap_type": "indirect", "valence_top_at": "near k = (0.33, 0, 0)", "conduction_bottom_at": "zone-boundary point k = (0, 0, 1)", "least_direct_gap_eV": 2.77, "least_direct_gap_at": "near k = (0, 0, 0.56)", "band_gap_with_spin_orbit_eV": 2.43, "least_direct_gap_with_spin_orbit_eV": 2.5}, "structure": {"cell": {"a": 4.139, "c": 13.339}, "sites": [["La", "4e", 0, 0, 0.3449], ["N", "2c", 0, 0.5, 0.25], ["Te", "2a", 0, 0, 0], ["F", "2d", 0, 0.5, 0.75]], "relaxed_in": "r²SCAN", "starting_structure": "a calculated one from the Alexandria database"}, "ground_state": {"method": "r²SCAN", "program": "dft", "energy_above_hull_meV_per_atom": 79, "band_gap_eV": 2.19, "band_gap_with_spin_orbit_eV": 2.04, "magnetic_order": "none"}, "notes_on_the_results": {"notes": ["The remaining notes are on the crystal's structure and ground state.", "The crystal lies 79 meV per atom above another structure of this formula, one from our own calculations in space group Cmme."]}, "run_times": {"this_property": ["HSE06 single point with band energies, 2 runs (5 atoms): 9 s (32 k-points, bands at 3 k-points) and 16 s (72 k-points, bands at 4 k-points) on 16 vCPUs (AMD EPYC).", "HSE06+SOC single point with band energies (5 atoms, 32 k-points, bands at 3 k-points): 51 s on 16 vCPUs (AMD EPYC).", "Together these used 20 vCPU-minutes."]}}